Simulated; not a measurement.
{"material": "amorphous SiO₂/largely crystalline HfO₂ with an oxide layer of 50% Bi and 50% Ca", "family": "dipole layers between amorphous silica and largely crystalline hafnia", "design": {"dopant": "Ca", "codopant": "Bi", "share": 50}, "added_cations_1e14_per_cm2": {"Bi": 3.63, "Ca": 3.63}, "method": "Learned potentials made this structure. NEP89 quenched the two films, and PET-MAD relaxed them, and then, with every mass set to 25 u, melted the middle of the stack at 5000 K, held it at 3200 K for 4.5 ps, cooled it to 1400 K in 9 ps and then to 100 K, and relaxed it. r²SCAN at 500 eV (PAW, Γ point, dipole correction) then relaxed it for up to 12 steps, towards 0.12 eV/Å. Atoms tagged 0 stayed where the potentials put them, and those tagged 2 moved as one body. The undoped stacks' and crystalline oxides' values were calculated beforehand in the DFT code, with the same PAW files. A threshold shift is the vacuum step of a blank, which is the same stack with a layer of HfO₂, less this stack's.", "check_against_measurements": "This method missed its check: for six elements, differences between mean shifts were 0.32 V off, where 0.25 was allowed and predicting no change gives 0.44. That supports a large change's direction, and not its size. The other quantities are unchecked. No measured shift was compared for Bi. No measured shift was compared for Ca.", "limits": "There is no silicon channel, gate metal or fixed charge, and the layer was put at the interface by hand. The potentials have no explicit long-range electrostatics. PET-MAD's energies favour large dipoles more than r²SCAN's do, so it probably exaggerates differences between layers. The slab's free faces can set its gap. The melt's height is fixed by an assumed volume for each oxide, which the added thickness mostly repeats.", "note": "This is one small glass. Its step scatters from glass to glass by 0.6 to 1.2 V, depending on the layer, so only the mean of many is a prediction. A state's shares are as the DFT code divides it among the atoms, and another division would give other shares.", "zero_of_the_shifts": "The blank only adds HfO₂ to HfO₂, which should shift nothing, yet its vacuum step lies 0.26 ± 0.05 V from that of the stack with no layer, for an unknown cause. So the zero of these shifts is unsure by about that much, and those from the blank were mostly more negative than the measured ones.", "threshold_shift_of_all_cells_V": {"mean": -0.897, "standard_error": 0.081, "cells": 127, "mean_from_the_stack_with_no_layer": -0.626}, "r2SCAN": {"vacuum_step_hafnia_less_silica_eV": -0.361, "slab_gap_eV": 3.694, "highest_filled_state_shares": {"Si": 0.0, "O": 0.92, "Hf": 0.06, "Ca": 0.0, "Bi": 0.01}, "lowest_empty_state_shares": {"Si": 0.04, "O": 0.47, "Hf": 0.08, "Ca": 0.05, "Bi": 0.36}, "threshold_shift_V": -1.167, "largest_force_left_eV_per_angstrom": 0.034, "dopants": {"Bi": {"effective_coordination_number": 3.84, "oxygen_bond_angstrom": 2.204, "share_of_its_oxygens_on_Si": 0.36, "share_of_its_oxygens_on_Hf": 0.5}, "Ca": {"effective_coordination_number": 4.62, "oxygen_bond_angstrom": 2.389, "share_of_its_oxygens_on_Si": 0.53, "share_of_its_oxygens_on_Hf": 0.35}}, "Si_O_Si_bridges": 45, "oxygens_on_one_Si": 7, "O_O_bonds": 0}, "structure_from_the_learned_potentials": {"cell_angstrom": [10.5, 10.5, 29.0], "elements": "Si O O O O O O O O O Si O Si O O Si Si Si O O O O Si O O O O O Si O O Si O O O Si Si O O O O O O O O Si O Si O O Si Si Si O Si Si Si Si O O Si O O Si O O O Si O O Si O O O Hf Hf Hf O O Hf Hf O O O O Hf O O O Hf O O Hf O O O Hf O O Hf Hf Hf O Hf O O O O Hf O Hf O O O Hf Hf O O O O Hf O Hf O Hf O O O O Hf O O O O O O O Hf O O O O Hf Hf O O Ca O O O O Bi O Bi Ca Bi Ca O O Bi O Ca", "tags": "101111111000101100001001001001001111110001001000101111111000110011000111211211111111222211121212121221211221222221112122212122121222112111211222111111111111111111", "positions_angstrom": [[5.846, 4.53, 12.025], [1.604, 3.578, 8.539], [9.188, 1.46, 9.663], [2.953, 3.34, 10.853], [2.627, 4.169, 14.75], [7.991, 9.783, 9.815], [6.857, 0.259, 12.245], [5.413, 4.728, 10.412], [5.496, 9.34, 10.518], [5.848, 6.997, 8.902], [1.526, 3.075, 7.006], [8.261, 9.441, 5.275], [8.592, 4.977, 13.269], [1.726, 1.472, 6.941], [6.479, 6.19, 11.968], [0.406, 8.999, 11.666], [8.939, 3.014, 5.921], [4.393, 4.19, 6.948], [9.164, 0.213, 7.398], [5.529, 4.785, 5.89], [4.27, 1.148, 10.286], [5.599, 0.946, 6.103], [9.341, 0.075, 5.78], [9.356, 2.381, 16.792], [7.541, 5.536, 7.459], [2.897, 3.779, 6.342], [3.513, 6.622, 14.806], [0.413, 10.182, 5.518], [8.28, 0.438, 8.718], [1.592, 7.834, 11.746], [4.138, 5.215, 8.181], [7.196, 8.347, 5.907], [9.07, 6.072, 12.153], [0.274, 0.261, 11.664], [9.669, 3.834, 13.623], [0.121, 1.337, 10.42], [1.496, 9.726, 9.303], [5.308, 2.887, 12.027], [1.435, 9.415, 7.758], [3.192, 10.084, 5.87], [8.231, 4.339, 5.218], [0.476, 2.86, 10.915], [5.116, 2.912, 7.644], [6.744, 0.899, 8.433], [8.225, 6.722, 9.781], [7.1, 5.345, 5.9], [7.702, 2.66, 6.945], [7.386, 6.855, 8.403], [2.915, 9.411, 9.99], [7.171, 6.848, 5.219], [1.599, 3.824, 10.121], [4.773, 5.905, 9.506], [3.941, 2.192, 11.499], [7.389, 4.015, 12.575], [4.348, 10.145, 9.715], [7.844, 6.813, 11.372], [6.993, 9.634, 11.104], [1.708, 10.411, 6.502], [7.702, 8.119, 7.436], [9.097, 1.572, 5.129], [3.391, 5.31, 13.894], [2.465, 5.538, 12.573], [4.488, 10.1, 8.099], [6.295, 1.896, 7.242], [0.26, 8.925, 10.021], [1.263, 0.836, 9.414], [5.653, 8.899, 5.925], [4.717, 10.113, 6.49], [10.487, 3.394, 6.432], [1.297, 5.397, 10.372], [2.241, 6.426, 11.245], [3.6, 6.652, 10.371], [4.708, 5.99, 23.871], [1.136, 5.966, 20.236], [5.172, 5.925, 18.395], [6.147, 9.493, 22.344], [10.478, 2.422, 18.472], [1.055, 2.668, 20.245], [1.183, 9.387, 20.135], [7.734, 0.888, 19.734], [2.585, 7.685, 19.59], [6.802, 1.292, 17.968], [6.911, 9.586, 20.194], [6.359, 5.997, 20.132], [2.266, 5.992, 23.819], [0.896, 2.492, 22.339], [9.958, 9.491, 23.87], [5.032, 0.742, 22.053], [5.089, 9.394, 15.677], [5.062, 2.48, 18.606], [2.469, 9.36, 17.905], [10.281, 7.742, 22.056], [4.54, 9.152, 17.555], [5.033, 7.741, 22.057], [3.822, 4.14, 18.054], [10.282, 4.242, 22.055], [0.372, 9.393, 18.138], [2.266, 2.492, 23.812], [9.33, 0.29, 18.672], [8.812, 4.24, 23.448], [6.149, 2.491, 22.349], [7.749, 4.334, 19.778], [9.958, 5.991, 23.87], [7.57, 7.741, 19.727], [1.112, 7.311, 17.993], [5.032, 4.24, 22.056], [2.308, 0.739, 21.857], [8.867, 5.981, 20.232], [0.897, 5.992, 22.344], [2.266, 9.495, 23.817], [3.56, 4.239, 23.445], [7.517, 2.494, 23.826], [7.56, 4.237, 21.864], [10.281, 9.495, 16.216], [2.456, 4.174, 19.745], [10.23, 6.091, 18.765], [7.56, 0.747, 21.864], [0.961, 4.312, 18.182], [7.559, 7.741, 21.863], [4.707, 9.491, 23.868], [3.56, 0.74, 23.442], [6.338, 2.465, 20.245], [6.146, 5.99, 22.346], [7.212, 1.7, 14.683], [3.561, 7.74, 23.446], [7.517, 9.495, 23.817], [6.13, 7.874, 18.3], [2.31, 4.243, 21.858], [3.898, 9.216, 19.894], [8.811, 7.741, 23.446], [9.96, 2.49, 23.868], [10.281, 0.741, 22.052], [3.641, 5.93, 19.886], [10.22, 8.838, 13.112], [4.707, 2.489, 23.871], [1.265, 0.936, 18.224], [8.726, 5.01, 17.884], [2.747, 0.406, 19.598], [7.517, 5.992, 23.819], [3.74, 7.216, 17.722], [8.899, 2.678, 19.739], [2.309, 7.741, 21.862], [0.897, 9.492, 22.343], [8.812, 0.741, 23.447], [7.97, 5.743, 14.564], [4.266, 0.684, 18.115], [1.291, 2.901, 13.48], [5.919, 5.797, 16.459], [10.254, 1.166, 14.29], [6.353, 4.102, 18.318], [4.913, 4.986, 13.359], [7.469, 4.364, 16.218], [9.266, 8.017, 18.681], [8.282, 0.668, 16.373], [5.258, 0.672, 13.941], [0.87, 9.942, 14.543], [5.737, 7.076, 14.658], [3.267, 1.49, 12.798], [7.678, 8.355, 11.832], [8.471, 1.847, 13.011], [3.579, 2.371, 19.94], [2.458, 5.606, 16.589]]}, "structure_after_r2SCAN": {"cell_angstrom": [10.5, 10.5, 29.0], "elements": "Si O O O O O O O O O Si O Si O O Si Si Si O O O O Si O O O O O Si O O Si O O O Si Si O O O O O O O O Si O Si O O Si Si Si O Si Si Si Si O O Si O O Si O O O Si O O Si O O O Hf Hf Hf O O Hf Hf O O O O Hf O O O Hf O O Hf O O O Hf O O Hf Hf Hf O Hf O O O O Hf O Hf O O O Hf Hf O O O O Hf O Hf O Hf O O O O Hf O O O O O O O Hf O O O O Hf Hf O O Ca O O O O Bi O Bi Ca Bi Ca O O Bi O Ca", "tags": "101111111000101100001001001001001111110001001000101111111000110011000111211211111111222211121212121221211221222221112122212122121222112111211222111111111111111111", "positions_angstrom": [[5.985, 4.525, 11.967], [1.604, 3.578, 8.539], [9.218, 1.446, 9.658], [3.037, 3.342, 10.826], [2.858, 4.278, 14.804], [8.019, 9.763, 9.789], [6.963, 0.301, 12.218], [5.516, 4.732, 10.365], [5.542, 9.349, 10.527], [5.848, 6.997, 8.902], [1.526, 3.075, 7.006], [8.261, 9.441, 5.275], [8.756, 5.035, 13.163], [1.726, 1.472, 6.941], [6.591, 6.195, 11.92], [0.459, 8.953, 11.665], [8.939, 3.014, 5.921], [4.393, 4.19, 6.948], [9.164, 0.213, 7.398], [5.529, 4.785, 5.89], [4.307, 1.138, 10.287], [5.599, 0.946, 6.103], [9.341, 0.075, 5.78], [9.782, 2.569, 16.697], [7.541, 5.536, 7.459], [2.897, 3.779, 6.342], [3.797, 6.727, 14.689], [0.413, 10.182, 5.518], [8.28, 0.438, 8.718], [1.655, 7.799, 11.759], [4.138, 5.215, 8.181], [7.196, 8.347, 5.907], [9.205, 6.121, 12.031], [0.322, 0.206, 11.633], [9.84, 3.9, 13.513], [0.158, 1.306, 10.408], [1.527, 9.692, 9.307], [5.451, 2.885, 11.943], [1.435, 9.415, 7.758], [3.192, 10.084, 5.87], [8.231, 4.339, 5.218], [0.547, 2.817, 10.909], [5.116, 2.912, 7.644], [6.744, 0.899, 8.433], [8.273, 6.759, 9.735], [7.1, 5.345, 5.9], [7.702, 2.66, 6.945], [7.386, 6.855, 8.403], [2.951, 9.393, 9.995], [7.171, 6.848, 5.219], [1.654, 3.794, 10.127], [4.801, 5.889, 9.5], [4.044, 2.211, 11.49], [7.549, 4.047, 12.492], [4.38, 10.136, 9.721], [7.933, 6.851, 11.327], [7.046, 9.655, 11.101], [1.708, 10.411, 6.502], [7.702, 8.119, 7.436], [9.097, 1.572, 5.129], [3.6, 5.366, 13.869], [2.582, 5.518, 12.597], [4.488, 10.1, 8.099], [6.295, 1.896, 7.242], [0.31, 8.858, 10.023], [1.292, 0.8, 9.402], [5.653, 8.899, 5.925], [4.717, 10.113, 6.49], [10.487, 3.394, 6.432], [1.349, 5.36, 10.418], [2.303, 6.392, 11.267], [3.649, 6.626, 10.385], [5.164, 6.16, 23.786], [1.573, 6.136, 20.147], [5.589, 6.1, 18.328], [6.603, 9.663, 22.259], [10.91, 2.59, 18.388], [1.506, 2.819, 20.148], [1.615, 9.562, 20.055], [8.169, 1.066, 19.652], [3.011, 7.852, 19.526], [7.233, 1.472, 17.888], [7.355, 9.756, 20.095], [6.804, 6.168, 20.048], [2.723, 6.162, 23.735], [1.353, 2.662, 22.254], [10.415, 9.662, 23.786], [5.488, 0.913, 21.968], [5.443, 9.51, 15.595], [5.476, 2.644, 18.533], [2.89, 9.53, 17.827], [10.737, 7.912, 21.971], [4.944, 9.314, 17.495], [5.489, 7.911, 21.973], [4.229, 4.312, 17.993], [10.739, 4.413, 21.97], [0.801, 9.559, 18.071], [2.723, 2.662, 23.727], [9.758, 0.473, 18.574], [9.269, 4.41, 23.363], [6.606, 2.662, 22.264], [8.178, 4.504, 19.705], [10.415, 6.161, 23.786], [8.0, 7.913, 19.646], [1.532, 7.482, 17.92], [5.488, 4.411, 21.972], [2.764, 0.91, 21.772], [9.312, 6.135, 20.161], [1.354, 6.163, 22.26], [2.723, 9.666, 23.733], [4.016, 4.409, 23.36], [7.974, 2.664, 23.742], [8.017, 4.407, 21.779], [10.683, 9.665, 16.154], [2.885, 4.347, 19.67], [10.642, 6.26, 18.684], [8.016, 0.917, 21.779], [1.362, 4.482, 18.114], [8.015, 7.912, 21.778], [5.164, 9.661, 23.783], [4.017, 0.91, 23.358], [6.779, 2.63, 20.158], [6.603, 6.16, 22.262], [7.463, 1.81, 14.64], [4.018, 7.91, 23.361], [7.973, 9.665, 23.733], [6.559, 8.027, 18.21], [2.766, 4.413, 21.774], [4.328, 9.392, 19.802], [9.268, 7.911, 23.362], [10.417, 2.66, 23.783], [10.737, 0.911, 21.968], [4.08, 6.101, 19.819], [10.316, 8.832, 13.137], [5.164, 2.659, 23.786], [1.694, 1.102, 18.137], [9.106, 5.226, 17.78], [3.167, 0.588, 19.518], [7.974, 6.163, 23.735], [4.153, 7.384, 17.655], [9.335, 2.859, 19.642], [2.766, 7.911, 21.777], [1.353, 9.662, 22.258], [9.269, 0.911, 23.362], [8.195, 5.845, 14.446], [4.679, 0.861, 18.015], [1.486, 3.045, 13.535], [6.251, 5.918, 16.368], [10.46, 1.262, 14.209], [6.762, 4.273, 18.252], [5.07, 4.95, 13.301], [7.826, 4.501, 16.175], [9.695, 8.192, 18.618], [8.705, 0.845, 16.303], [5.478, 0.763, 13.966], [1.104, 10.041, 14.376], [6.021, 7.182, 14.567], [3.392, 1.572, 12.827], [7.743, 8.378, 11.828], [8.641, 1.926, 12.937], [4.024, 2.54, 19.878], [2.837, 5.794, 16.574]]}, "run_times": ["melt and quench of 2 cells with the learned potential PET-MAD, 64 runs (162 atoms): 3,067 to 6,773 s each on 4 vCPUs (AMD EPYC, Intel Xeon).", "r²SCAN relaxation, 128 runs (162 atoms): 112 to 903 s each on 16 vCPUs (AMD EPYC, Intel Xeon).", "HSE06 single point, 4 runs (162 atoms): 463 to 796 s each on 16 vCPUs (AMD EPYC)."]}